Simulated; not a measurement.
{"formula": "BaRh3Zn2", "space_group": "P6/mmm", "property": "plasma frequency and Fermi velocity", "method": {"name": "r²SCAN", "program": "The DFT code and BoltzTraP2 26.3.1", "known_error": "In our tests on 28 metals, its plasma frequencies missed the measured ones by 13% in the median and were mostly too high, most of all in the magnets Fe and FeSn, at 1.7 and 2.6 times the measured."}, "notes": ["BoltzTraP2 interpolated the bands from 6600 irreducible k-points. The sums over the Fermi surface are at 300 K, without spin–orbit coupling. The plasma frequency is Drude's, unscreened. All electrons are taken to have one mean free path λ, which isn't calculated. Correlations that make electrons heavier are left out."], "values": {"plasma_frequency_eV": 3.33, "rms_fermi_velocity_1e5_m_per_s": 3.33, "resistivity_times_mean_free_path_1e-16_ohm_m2": 17.0, "lowest_plasma_frequency_eV": 3.32, "highest_plasma_frequency_eV": 3.34, "resistivity_times_mean_free_path_along_best_axis_1e-16_ohm_m2": 16.9, "resistivity_times_mean_free_path_along_worst_axis_1e-16_ohm_m2": 17.3}, "structure": {"cell": {"a": 5.63, "c": 3.95}, "sites": [["Ba", "1a", 0, 0, 0], ["Rh", "3g", 0.5, 0, 0.5], ["Zn", "2c", "1/3", "2/3", 0]], "relaxed_in": "r²SCAN", "starting_structure": "a calculated one from the Alexandria database"}, "ground_state": {"method": "r²SCAN", "program": "dft", "energy_above_hull_meV_per_atom": 34, "magnetic_order": "none"}, "notes_on_the_results": {"notes": ["The plasma frequency is 3.32 eV in the ab plane and 3.34 along c, with a root mean square of 3.33. On their own k-mesh, these sums have 0.69 states per eV and atom at the Fermi level.", "The resistivity times λ is 16.9 × 10⁻¹⁶ Ω m² in the ab plane and 17.3 along c, with a harmonic mean of 17.0."]}, "run_times": {"this_property": ["r²SCAN single point with band energies, 7 runs (6 atoms, 490 k-points): from 11 s (bands at 70 k-points) to 23 s (bands at 320 k-points) on 4 vCPUs (AMD EPYC), summing to 2.1 min.", "r²SCAN single point with band energies, 8 runs (6 atoms, 490 k-points): from 6 s (bands at 360 k-points) to 14 s (bands at 1,650 k-points) on 16 vCPUs (AMD EPYC), summing to 92 s.", "BoltzTraP2, band interpolation and Boltzmann transport, 5 runs (6 atoms, 10 bands): from 8 s (70 irreducible k-points) to 82 s (2,448 irreducible k-points) on 4 vCPUs (AMD EPYC), summing to 2.2 min.", "BoltzTraP2, band interpolation and Boltzmann transport (6 atoms, 10 bands, 6,600 irreducible k-points): 4.3 min on 32 vCPUs (Intel Xeon).", "Together these used 3.0 vCPU-hours."]}}